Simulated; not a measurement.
{"formula": "LiPuO2(PO4)", "space_group": "P-1", "property": "relaxed structure and formation energy", "method": {"name": "r²SCAN+U (U = 1 eV on Pu)", "program": "dft", "known_error": "On 18 oxides and halides of Np and Pu in our tests, each left out of the fit of its elements' energies, it missed measured formation enthalpies by 0.04 eV per atom on average, but, partly against estimated enthalpies, it put some halides 0.05 to 0.27 too low."}, "notes": ["A learned potential took the relaxation's first steps, and DFT finished it. No distortion of lower symmetry was looked for, except any that an order of spins or orbitals brings, so the crystal may be unstable against one.", "The values with spin–orbit coupling rest on a further run, with no atom moved and the spins started along c. All the others leave it out.", "The hull is built from a list of measured and predicted phases of these elements, in the same method. Most of those were relaxed by a learned potential and then loosely by DFT, which in a few left the potential's cell as it was.", "The energies of the metals with a U, and of O₂, F₂ and Cl₂, each have a shift that is fitted to measured formation enthalpies.", "The density takes Pu's mass number as 244.", "A label such as Pu1 counts that element's sites, in the structure's order.", "The formation energy is relative to bcc Li, Pu's fitted energy, black P (measured enthalpies usually start from red P or else from white P, which lies higher) and O₂'s fitted energy.", "Our list of phases has no other structure of this formula, so none was compared.", "The moments on plutonium are the spins alone, without the orbital moment, which opposes the spin and is usually as large or larger. The real moments on plutonium, and their order, may be quite different, or they may vanish.", "Plutonium has no stable isotope, so this crystal is radioactive.", "The formation energy isn't corrected for spin–orbit coupling.", "In our tests on NpO₂ and PuO₂, the gap in r²SCAN+U was 0.9 to 1.4 eV too narrow (against the measured gaps in McCleskey et al., J. Appl. Phys. 113, 013515, 2013).", "r²SCAN+U can choose the wrong magnetic order, or give one to a crystal that really has none."], "caution": "Some of these results are doubtful; see the notes after them.", "structure": {"cell": {"a": 4.926, "b": 5.061, "c": 9.973, "alpha": 90.07, "beta": 82.67, "gamma": 74.52}, "sites": [["Li", "2i", 0.0631, 0.5469, 0.2296], ["Pu", "1a", 0, 0, 0], ["Pu", "1h", 0.5, 0.5, 0.5], ["P", "2i", 0.4299, 0.9706, 0.2556], ["O", "2i", 0.1689, 0.5334, 0.5961], ["O", "2i", 0.2333, 0.6756, 0.0067], ["O", "2i", 0.2223, 0.1466, 0.1651], ["O", "2i", 0.2753, 0.1504, 0.8279], ["O", "2i", 0.3115, 0.734, 0.3129], ["O", "2i", 0.4538, 0.1505, 0.3736]], "relaxed_in": "r²SCAN+U (U = 1 eV on Pu)", "before_relaxation": {"source": "a guess, made by putting other elements into another crystal's structure, and relaxing or resizing it with learned potentials", "space_group": "P-1", "cell": {"a": 4.928, "b": 5.137, "c": 9.722, "alpha": 89.75, "beta": 82.43, "gamma": 75.52}, "sites": [["Li", "2i", 0.0676, 0.5498, 0.2224], ["Pu", "1a", 0, 0, 0], ["Pu", "1h", 0.5, 0.5, 0.5], ["P", "2i", 0.4249, 0.9781, 0.2573], ["O", "2i", 0.1658, 0.5324, 0.6017], ["O", "2i", 0.2244, 0.6743, 0.0103], ["O", "2i", 0.2248, 0.149, 0.1626], ["O", "2i", 0.2779, 0.1367, 0.8245], ["O", "2i", 0.3072, 0.7427, 0.3142], ["O", "2i", 0.4446, 0.158, 0.3771]]}}, "values": {"formation_energy_eV_per_atom": -2.648, "energy_above_hull_meV_per_atom": 17, "band_gap_eV": 1.91, "gap_is_direct": true, "least_direct_gap_eV": 1.91, "density_g_per_cm3": 5.29, "volume_Å3_per_atom": 13.19, "magnetic_order": "ferromagnetic", "kind_of_order_is_decided_in_this_method": false, "net_moment_μB_per_formula_unit": 2.0, "band_gap_with_spin_orbit_eV": 1.85, "dimensions_of_bonding": 3, "is_polar": false, "nearest_neighbours_Å": {"P–O": 1.52, "Pu–O": 1.74, "Li–O": 1.99}, "neighbours": {"Li": "5 O (4 at 1.99 to 2.08 and 1 at 2.43 Å) [1 more O at 2.91 Å]", "Pu1 and Pu2": "6 O (2 at 1.74 to 1.75 and 4 at 2.25 to 2.37 Å, the nearest two 180° apart) [PuO₆ octahedron, uneven bonds, angles 79 to 101°]", "P": "4 O (1 at 1.52 and 3 at 1.55 Å)", "O1": "1 Pu at 1.75 Å and 1 Li at 2.06 Å", "O2": "1 Pu at 1.74 Å and 1 Li at 2.43 Å", "O3, O4 and O5": "1 P at 1.55 Å, 1 Li at 1.99 to 2.08 Å and 1 Pu at 2.31 to 2.37 Å", "O6": "1 P at 1.52 Å and 1 Pu at 2.25 Å"}, "shortest_distances_of_other_pairs_Å": {"Li–Pu": 3.23}, "lowest_mixture_of_other_formulas": [{"formula": "PuO(PO4)", "space_group": "P-1", "share_of_atoms": 0.518, "formation_energy_eV_per_atom": -2.845, "structure_is_by_analogy": true}, {"formula": "Li3PO4", "space_group": "Pmn2_1", "share_of_atoms": 0.296, "formation_energy_eV_per_atom": -2.662, "structure_is_from": "the Materials Project"}, {"formula": "PuO2", "space_group": "Fm-3m", "share_of_atoms": 0.111, "formation_energy_eV_per_atom": -3.613, "structure_is_from": "the Materials Project"}, {"formula": "O2", "share_of_atoms": 0.074}], "energy_above_that_mixture_meV_per_atom": 17}, "notes_on_the_results": {"notes": ["The lowest orders that were compared lie within 1 meV per magnetic atom of each other, so in this method the crystal would order only below about 10 K, if at all, unless other pairs of spins couple more strongly.", "Through its 5 O, Li shares an edge with 1 Pu, and corners with 3 Pu and 3 P. Through its 6 O, Pu1 shares edges with 2 Li, and corners with 2 Li and 4 P. Through its 6 O, Pu2 shares corners with 4 Li and 4 P. Through its 4 O, P shares corners with 3 Li and 4 Pu.", "The relaxed crystal is itself among the listed phases, one built by analogy with a form of LiUAsO₆.", "The magnetic order is undecided, since the lowest states are too close to rank with confidence.", "The gap depends on the order: in r²SCAN+U and on the same k-points, another state, with opposed spins and no net moment, has a gap that is 0.06 eV wider.", "Occupations of the f shells' natural orbitals, out of 1 for each spin, with U = 1 eV on Pu: Pu1, majority 0.99 × 2, 0.69, 0.35, 0.34, 0.11, 0.08 and minority 0.63, 0.26 × 2, 0.10, 0.09, 0.03, 0.00; Pu2, majority 0.99 × 2, 0.68, 0.36, 0.35, 0.12, 0.07 and minority 0.61, 0.26, 0.25, 0.11, 0.07, 0.04, 0.00. These 5f orbitals are found without spin–orbit coupling, which would mix them, so the real states are combinations of them.", "The electrons with a U may settle in several states, and this is the lowest that a search found in this cell.", "The band gap is direct, at the zone-boundary point k = (0.5, 0.5, 0). Both edges of the gap belong to the majority spin. Here k is in the reciprocal axes of the conventional cell."]}, "run_times": {"relaxation_and_ground_state": ["The learned potential PET-OMat, first guess at the structure, which DFT may not use (18 atoms): 11 s on 4 vCPUs (AMD EPYC).", "r²SCAN+U single point, 25 runs (spin-polarised): from 16 s (18 atoms, 40 k-points, light settings) to 9.7 min (36 atoms, 96 k-points) on 16 vCPUs (Intel Xeon), summing to 43 min.", "r²SCAN+U single point, 3 runs (18 atoms, light settings): from 28 s (24 k-points, spin-polarised) to 41 s (40 k-points) on 4 vCPUs (Intel Xeon), summing to 1.7 min.", "r²SCAN+U search for the lowest filling of the orbitals, 2 runs (18 atoms, 12 k-points, spin-polarised, light settings): 31 s to 1.9 min each on 4 vCPUs (Intel Xeon).", "r²SCAN+U relaxation (18 atoms, 40 k-points, spin-polarised, 13 steps): 3.9 min on 16 vCPUs (Intel Xeon).", "r²SCAN+U single point with band energies, 4 runs (18 atoms, spin-polarised): from 35 s (24 k-points, bands at 14 k-points) to 1.8 min (192 k-points, bands at 143 k-points) on 16 vCPUs, summing to 4.8 min.", "r²SCAN+U+SOC single point with band energies (18 atoms, 24 k-points, bands at 14 k-points): 84 s on 16 vCPUs (Intel Xeon).", "Together these used 14 vCPU-hours."]}}